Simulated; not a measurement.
{"subject": "Diffusion of C in place of Si, with one Si vacancy, along the (113) twin boundary of TiSi2 (C54)", "series": ["Vacancies, alone or with a guest, diffusing along the (113) twin boundary of TiSi2 (C54), in which the moving element changes", "Diffusion of C in place of Si, with one Si vacancy, along grain boundaries of TiSi2 (C54), in which the boundary changes"], "method": "Plane-wave PAW r²SCAN, at a cutoff of 390 eV, with no spin–orbit coupling, zero-point energy, tunnelling or entropy. The periodic cell has 144 sites and one defect, 8.3 Å from its images. Its size is fixed, as are the atoms at its second boundary, 14.3 Å away. The perfect crystal's cell has 96 sites, and meshes that are about as dense. A learned potential proposed the defect's forms and the hops between them, some of several atoms at once, within about 4.5 Å of the boundary. An optimiser of ours then relaxed on r²SCAN's forces the forms that might be lowest, and the forms and saddles of the lowest routes, aiming at 0.03 eV/Å, on 5 k-points and with a Gaussian smearing of 0.25 eV. Those runs had no spin. For some lesser hop it found only a path that stays under the route's top, and no saddle. Hops in which atoms pass from site to site in a ring round the cell, or that take an antisite about half its width from the rest of the defect, were left out. Each relaxed hop was traced from end to end, in steps that move no atom by more than about 1 Å, so a short one may have no points but its ends and its top. No frequencies were calculated. Each energy is a single point on 28 k-points, with a search for lower electronic states, extrapolated from a smearing of 0.15 eV. There the program solves a few k-points and interpolates to the rest, and the search's trials take a coarser mesh. The other methods are such single points on r²SCAN's deciding structures, on 28 k-points, scaled to their own volume of TiSi2: PBEsol (390 eV, lengths × 0.996) and RPBE (390 eV, lengths × 1.0114). Lengths, charges and moments are r²SCAN's. A route is a chain of hops that carries C on without end, at least partly along the named direction, and its migration barrier is its highest point over that defect's lowest form. A guest and its vacancy or extra atom travel together, within about half the cell's width, so routes on which they part are left out. Of the host's atoms only Si was sent from site to site, so forms and routes with antisites weren't sought, though any that turned up count. They could raise or lower the barrier. Each migration barrier counts from the lowest state in its own cell, so where the boundary binds the mover it can have a higher one than the crystal and still carry more.", "known_errors": "In random cases without a gap, a second search, twice as hard and on another potential, changed the easiest direction's value by 0.03 eV on average (2% of the mean value), and by over 0.1 eV in 4 of 32, and the other direction's by 0.02 eV on average (1% of the mean value), and by over 0.1 eV in 3 of 32. In tests, mostly of metals' grain boundaries, a new search in a cell of about twice the area changed the easiest direction's value by 0.15 eV on average (8% of the mean value), and by over 0.1 eV in 7 of 12, and the other direction's by 0.13 eV on average (6% of the mean value), and by over 0.1 eV in 3 of 11. One ordered boundary or interface at 0 K isn't a real one, which is more disordered and has many routes. ", "lab_check": "Too few measurements could be compared to pass or fail our migration barriers in conducting compounds. The mean error of r²SCAN was 1.56 eV for 3 loosely measured activation energies of guests in films of TiN (205% of their size, with all of ours too high). Such measurements disagree widely, and a film may have open gaps between its grains.", "clean_boundary": {"method": "r²SCAN", "crystal": "C54", "disorientation_deg": 68.98, "energy_J_m2": 1.369, "excess_volume_A": 0.21, "roomiest_hole_radius_A": 2.13, "roomiest_hole_radius_in_the_bulk_A": 1.74, "repeat_in_coincidence_cells": 1, "found_by": "A search of 7,218 trials on interatomic potentials, ranked by the learned PET-MAD, varied the grains' slide, the boundary's number of atoms and its repeat, at the crystal's composition. r²SCAN relaxed the lowest candidates, and this is the lowest of those that ended soundly, or the simplest that ties with it. Another form lies within 3% of its energy."}, "doubts": ["Some of these results are doubtful; see the notes after them."], "in_the_perfect_crystal": [{"defect": "C in place of Si, with one Si vacancy", "searched": {"PET-MAD": {"starts": 48, "forms": 45, "paths": 396}, "r²SCAN": {"forms": 7, "paths": 7, "further_tops_looked_at": 9}}, "forms": [{"form": "A", "C": {"neighbours_A": {"Si": [1.96, 1.96]}, "next_atom_beyond_those_A": 2.42, "Voronoi_volume_A3": 14.1, "from_the_nearest_Si_site_A": 1.58, "Bader_charge_e": -2.24}, "emptiest_Si_site_before_it_was_emptied": {"neighbours_A": {"Si": [2.52, 2.52, 2.67, 2.79, 2.79, 3.19, 3.19, 3.19, 3.19], "Ti": [2.55, 2.55, 2.74, 2.74, 2.78]}, "next_atom_beyond_those_A": 4.18, "Voronoi_volume_A3": 13.9}, "nearest_atom_to_that_site_now_A": 1.58, "C_to_that_A": 1.58, "over_the_lowest_form_eV": {"r²SCAN": 0.0}}, {"form": "B", "C": {"neighbours_A": {"Si": [1.86, 1.92]}, "next_atom_beyond_those_A": 2.28, "Voronoi_volume_A3": 14.1, "from_the_nearest_Si_site_A": 1.55, "Bader_charge_e": -2.35}, "emptiest_Si_site_before_it_was_emptied": {"neighbours_A": {"Si": [2.52, 2.52, 2.67, 2.79, 2.79, 3.19, 3.19, 3.19, 3.19], "Ti": [2.55, 2.55, 2.74, 2.74, 2.78]}, "next_atom_beyond_those_A": 4.18, "Voronoi_volume_A3": 13.9}, "nearest_atom_to_that_site_now_A": 1.9, "C_to_that_A": 1.9, "over_the_lowest_form_eV": {"r²SCAN": 0.84}}, {"form": "C", "C": {"neighbours_A": {"Si": [2.05, 2.15], "Ti": [2.29, 2.32, 2.44, 2.52]}, "next_atom_beyond_those_A": 2.75, "Voronoi_volume_A3": 12.9, "from_the_nearest_Si_site_A": 0.74, "Bader_charge_e": -1.78}, "emptiest_Si_site_before_it_was_emptied": {"neighbours_A": {"Si": [2.52, 2.52, 2.67, 2.79, 2.79, 3.19, 3.19, 3.19, 3.19], "Ti": [2.55, 2.55, 2.74, 2.74, 2.78]}, "next_atom_beyond_those_A": 4.18, "Voronoi_volume_A3": 13.9}, "nearest_atom_to_that_site_now_A": 2.51, "C_to_that_A": 3.15, "over_the_lowest_form_eV": {"r²SCAN": 0.86}}], "main_hops": [{"hop": 1, "between_forms": ["B", "C"], "atoms_that_move_A": [["C", 2.35]], "C_at_the_top": {"neighbours_A": {"Si": [1.95, 2.4], "Ti": [2.19, 2.19, 2.52]}, "next_atom_beyond_those_A": 2.7, "Voronoi_volume_A3": 14.0, "Bader_charge_e": -1.68}, "top_over_its_two_ends_eV": {"r²SCAN": [0.5, 0.47]}, "top_over_the_lowest_form_eV": {"r²SCAN": 1.34}}], "lowest_route_in_any_direction": {"hops_in_a_repeat": 14, "repeat_A": 4.75, "highest_hop": 1, "migration_barrier_eV": {"r²SCAN": 1.34, "PBEsol": 1.22, "RPBE": 1.11}}}], "at_the_boundary": [{"defect": "C in place of Si, with one Si vacancy", "searched": {"PET-MAD": {"starts": 292, "forms": 408, "paths": 885}, "r²SCAN": {"forms": 53, "paths": 45, "further_tops_looked_at": 92}}, "forms": [{"form": "A", "C": {"height_A": 1.16, "neighbours_A": {"Si": [1.93, 1.95]}, "next_atom_beyond_those_A": 2.29, "Voronoi_volume_A3": 12.3, "from_the_nearest_Si_site_A": 1.48, "Bader_charge_e": -2.32}, "emptiest_Si_site_before_it_was_emptied": {"height_A": 1.64, "neighbours_A": {"Si": [2.27, 2.42, 2.54, 2.7, 2.78, 2.91], "Ti": [2.45, 2.59, 2.73]}, "next_atom_beyond_those_A": 2.96, "Voronoi_volume_A3": 13.6}, "nearest_atom_to_that_site_now_A": 2.08, "C_to_that_A": 2.08, "host_atoms_well_off_their_sites": 2, "over_the_lowest_form_eV": {"r²SCAN": 0.0}}, {"form": "B", "C": {"height_A": 1.2, "neighbours_A": {"Si": [1.92, 1.93]}, "next_atom_beyond_those_A": 2.23, "Voronoi_volume_A3": 11.2, "from_the_nearest_Si_site_A": 1.42, "Bader_charge_e": -2.3}, "emptiest_Si_site_before_it_was_emptied": {"height_A": 1.64, "neighbours_A": {"Si": [2.27, 2.42, 2.54, 2.7, 2.78, 2.91], "Ti": [2.45, 2.59, 2.73]}, "next_atom_beyond_those_A": 2.96, "Voronoi_volume_A3": 13.6}, "nearest_atom_to_that_site_now_A": 2.15, "C_to_that_A": 2.15, "host_atoms_well_off_their_sites": 1, "over_the_lowest_form_eV": {"r²SCAN": 0.02}}, {"form": "C", "C": {"height_A": 0.01, "neighbours_A": {"Si": [1.95, 1.95, 2.04], "Ti": [2.16, 2.23]}, "next_atom_beyond_those_A": 2.78, "Voronoi_volume_A3": 10.6, "from_the_nearest_Si_site_A": 1.09, "Bader_charge_e": -2.3}, "emptiest_Si_site_before_it_was_emptied": {"height_A": 0.62, "neighbours_A": {"Si": [2.27, 2.4, 2.59, 2.65, 2.69], "Ti": [2.52, 2.62, 2.8, 2.91]}, "next_atom_beyond_those_A": 2.96, "Voronoi_volume_A3": 13.6}, "nearest_atom_to_that_site_now_A": 1.81, "C_to_that_A": 2.47, "host_atoms_well_off_their_sites": 3, "over_the_lowest_form_eV": {"r²SCAN": 0.48}}, {"form": "D", "C": {"height_A": 0.63, "neighbours_A": {"Si": [1.89, 1.92, 2.05], "Ti": [2.3, 2.36]}, "next_atom_beyond_those_A": 2.68, "Voronoi_volume_A3": 11.4, "from_the_nearest_Si_site_A": 1.71, "Bader_charge_e": -2.4}, "emptiest_Si_site_before_it_was_emptied": {"height_A": 0.5, "neighbours_A": {"Ti": [2.44, 2.47, 2.63, 2.68], "Si": [2.5, 2.55, 2.65, 2.7]}, "next_atom_beyond_those_A": 3.1, "Voronoi_volume_A3": 14.4}, "nearest_atom_to_that_site_now_A": 2.04, "C_to_that_A": 2.12, "host_atoms_well_off_their_sites": 2, "over_the_lowest_form_eV": {"r²SCAN": 0.8}}], "main_hops": [{"hop": 1, "between_forms": ["one that isn't listed", "one that isn't listed"], "atoms_that_move_A": [["Si", 1.55], ["Si", 1.54], ["Si", 1.14], ["Si", 1.03]], "Si_at_the_top": {"height_A": 0.05, "neighbours_A": {"Si": [2.35, 2.39, 2.5, 2.57], "Ti": [2.54, 2.66, 2.68]}, "next_atom_beyond_those_A": 3.3, "Voronoi_volume_A3": 16.3, "Bader_charge_e": -0.5}, "top_over_the_lowest_form_eV": {"r²SCAN": 0.96}}, {"hop": 2, "between_forms": ["C", "D"], "atoms_that_move_A": [["C", 1.51]], "C_at_the_top": {"height_A": 0.49, "neighbours_A": {"Si": [1.92, 2.01, 2.16], "Ti": [2.19]}, "next_atom_beyond_those_A": 2.54, "Voronoi_volume_A3": 11.4, "Bader_charge_e": -2.13}, "top_over_its_two_ends_eV": {"r²SCAN": [0.59, 0.26]}, "top_over_the_lowest_form_eV": {"r²SCAN": 1.06}}, {"hop": 3, "between_forms": ["one that isn't listed", "one that isn't listed"], "atoms_that_move_A": [["Si", 1.77], ["Si", 0.9], ["Si", 0.88]], "Si_at_the_top": {"height_A": 0.29, "neighbours_A": {"C": [1.93]}, "next_atom_beyond_those_A": 2.49, "Voronoi_volume_A3": 15.1, "Bader_charge_e": 0.2}, "top_over_the_lowest_form_eV": {"r²SCAN": 1.08}}], "lowest_route_along_[1-10]": {"hops_in_a_repeat": 23, "repeat_A": {"[1-10]": 1.16, "normal to [1-10]": 7.52}, "highest_hop": 3, "migration_barrier_eV": {"r²SCAN": 1.08, "PBEsol": 1.15, "RPBE": 1.03}}, "lowest_route_along_the_normal_to_[1-10]": {"hops_in_a_repeat": 23, "repeat_A": {"[1-10]": 1.16, "normal to [1-10]": 7.52}, "highest_hop": 3, "migration_barrier_eV": {"r²SCAN": 1.08, "PBEsol": 1.15, "RPBE": 1.03}}}], "result": {"in the perfect crystal": {"migration_barrier_eV": {"r²SCAN": 1.34, "PBEsol": 1.22, "RPBE": 1.11}}, "along [1-10]": {"migration_barrier_eV": {"r²SCAN": 1.08, "PBEsol": 1.15, "RPBE": 1.03}}, "along the normal to [1-10]": {"migration_barrier_eV": {"r²SCAN": 1.08, "PBEsol": 1.15, "RPBE": 1.03}}, "easiest_top_over_the_lowest_state_in_the_perfect_crystal_eV": {"r²SCAN": -1.5, "PBEsol": -1.59, "RPBE": -1.41}, "easiest_direction_less_the_perfect_crystal_eV": {"r²SCAN": -0.25, "PBEsol": -0.07, "RPBE": -0.09}, "with_the_segregation_energy_counted": {"about": "That difference plus the segregation energy is the change in the activation energy of the flux that this defect carries, while it's dilute and in equilibrium with the perfect crystal. A strongly bound one soon fills its sites, and then gains less. Another defect may carry more.", "easiest_direction_less_the_perfect_crystal_eV": {"r²SCAN": -2.84, "PBEsol": -2.81, "RPBE": -2.52}, "agreement": "The methods agree on the sign. In r²SCAN, PBEsol and RPBE that flux has a lower activation energy along the boundary. They span 0.32 eV, or 11% of the largest."}, "log10_rates": {"about": "The common logarithm of (kT/h) exp(−E/kT), per second, with that migration barrier as E. The prefactor is assumed, and entropies and correlation are left out, so it may be off by a few powers of ten. It's for a defect that is already there.", "at_100_C": {"easiest direction": {"r²SCAN": -1.7, "PBEsol": -2.6, "RPBE": -1.0, "spread": 1.6}, "perfect crystal": {"r²SCAN": -5.2, "PBEsol": -3.6, "RPBE": -2.1, "spread": 3.1}}, "at_400_C": {"easiest direction": {"r²SCAN": 5.1, "PBEsol": 4.5, "RPBE": 5.4, "spread": 0.9}, "perfect crystal": {"r²SCAN": 3.1, "PBEsol": 4.0, "RPBE": 4.8, "spread": 1.7}}}}, "structures": {"of": "C in place of Si, with one Si vacancy, at the boundary, relaxed in r²SCAN", "cell_A": [[9.5151, 0.0, 0.0], [3.6002, 7.5218, 0.0], [0.0, 0.0, 28.5201]], "boundary_at_z_A": 14.26, "symbols": "Ti Ti Ti Ti Ti Ti Ti Ti Si Si Si Si Si Si Si Si Si Si Si Si Ti Ti Ti Ti Ti Ti Ti Ti Ti Ti Ti Ti Ti Ti Ti Ti Ti Ti Ti Ti Ti Ti Ti Ti Ti Ti Ti Ti Ti Ti Ti Ti Ti Ti Ti Ti Ti Ti Ti Ti Si Si Si Si Si Si Si Si Si Si Si Si Si Si Si Si Si Si Si Si Si Si Si Si Si Si Si Si Si Si Si Si Si Si Si Si Si Si Si Si Si Si Si Si Si Si Si Si Si Si Si Si Si Si Si Si Si Si Si Si Si Si Si Si Si Si Si Si Si Si Si Si Si Si Si Si Si Si Si Si Si Si C", "lowest_form_A": [[-0.02, 3.61, 1.32], [1.09, 0.76, 1.96], [3.6, 1.86, 27.32], [2.4, 4.92, 28.02], [4.74, 3.61, 1.32], [5.85, 0.76, 1.96], [8.36, 1.86, 27.32], [7.16, 4.92, 28.02], [0.09, 6.03, 0.62], [2.33, 2.71, 0.8], [2.41, 7.12, 0.99], [1.09, 3.11, 26.73], [-0.12, 5.99, 26.88], [1.19, 0.91, 28.02], [4.85, 6.03, 0.62], [7.09, 2.71, 0.8], [7.17, 7.12, 0.99], [5.85, 3.11, 26.73], [4.64, 5.99, 26.88], [5.94, 0.91, 28.02], [2.36, 7.07, 3.68], [3.5, 4.2, 4.34], [1.13, 3.0, 6.09], [2.29, 0.12, 6.69], [3.52, 6.44, 8.44], [-0.07, 3.55, 9.04], [2.31, 2.34, 10.85], [2.32, 7.03, 11.41], [-0.25, 5.8, 13.12], [1.32, 2.75, 13.7], [3.67, 3.71, 15.43], [2.64, 6.64, 16.22], [1.29, 0.38, 17.87], [0.14, 3.31, 18.5], [2.47, 4.51, 20.27], [1.3, 7.43, 20.86], [0.05, 1.12, 22.62], [3.64, 4.04, 23.24], [1.25, 5.23, 24.96], [1.22, 0.68, 25.57], [7.12, 7.07, 3.68], [8.26, 4.19, 4.34], [5.89, 3.0, 6.09], [7.05, 0.12, 6.68], [8.26, 6.44, 8.44], [4.67, 3.54, 9.03], [7.06, 2.34, 10.84], [7.08, 6.9, 11.36], [4.48, 5.63, 13.14], [5.81, 2.83, 13.74], [8.42, 3.68, 15.51], [7.28, 6.68, 16.26], [6.01, 0.44, 17.81], [4.87, 3.31, 18.56], [7.23, 4.51, 20.28], [6.06, 7.43, 20.88], [4.81, 1.12, 22.63], [8.4, 4.04, 23.23], [6.01, 5.23, 24.97], [5.98, 0.68, 25.57], [2.34, 4.87, 2.14], [3.51, 1.92, 2.78], [0.02, 5.94, 3.02], [1.14, 3.1, 3.54], [1.1, 0.74, 4.51], [1.13, 5.36, 5.15], [3.54, 1.84, 5.3], [3.55, 6.48, 5.88], [3.48, 4.17, 6.88], [-0.12, 1.28, 7.49], [1.16, 5.29, 7.65], [2.33, 2.39, 8.27], [2.24, 0.08, 9.26], [2.29, 4.68, 9.82], [-0.02, 1.2, 10.01], [-0.04, 5.81, 10.58], [-0.11, 3.53, 11.62], [1.15, 0.55, 12.26], [2.18, 4.67, 12.28], [2.16, 6.86, 13.83], [1.26, 4.88, 15.0], [1.18, 0.38, 15.14], [1.36, 2.58, 16.26], [0.1, 5.57, 16.96], [3.57, 1.6, 17.14], [2.48, 4.39, 17.7], [2.51, 6.73, 18.73], [2.5, 2.13, 19.34], [0.08, 5.66, 19.49], [0.06, 1.04, 20.06], [0.11, 3.36, 21.07], [3.7, 6.28, 21.66], [2.41, 2.27, 21.85], [1.24, 5.17, 22.41], [1.3, 7.49, 23.42], [1.28, 2.88, 24.04], [3.6, 6.41, 24.18], [3.58, 1.78, 24.77], [3.63, 4.05, 25.82], [2.41, 7.05, 26.35], [7.09, 4.87, 2.14], [8.27, 1.92, 2.78], [4.77, 5.94, 3.03], [5.9, 3.1, 3.53], [5.85, 0.75, 4.51], [5.89, 5.36, 5.16], [8.3, 1.84, 5.3], [8.3, 6.48, 5.88], [8.24, 4.16, 6.88], [4.64, 1.27, 7.49], [5.92, 5.28, 7.65], [7.09, 2.39, 8.26], [7.02, 0.09, 9.24], [7.02, 4.68, 9.83], [4.66, 1.18, 10.03], [4.71, 5.79, 10.6], [4.69, 3.48, 11.54], [5.76, 0.61, 12.18], [7.09, 4.54, 12.39], [8.35, 1.89, 13.06], [6.66, 7.07, 13.81], [7.34, 1.2, 15.25], [6.19, 4.94, 14.91], [4.88, 0.94, 15.07], [6.0, 2.85, 16.41], [4.92, 5.52, 16.94], [8.49, 1.51, 17.24], [7.3, 4.44, 17.74], [7.28, 6.78, 18.75], [7.25, 2.14, 19.31], [4.83, 5.66, 19.48], [4.82, 1.05, 20.06], [4.87, 3.37, 21.1], [8.46, 6.28, 21.66], [7.17, 2.27, 21.85], [6.0, 5.18, 22.42], [6.06, 7.49, 23.43], [6.04, 2.88, 24.04], [8.35, 6.41, 24.18], [8.33, 1.78, 24.76], [8.39, 4.05, 25.81], [7.17, 7.05, 26.36], [3.53, 3.55, 13.1]], "top_of_the_easiest_route_A": [[-0.02, 3.61, 1.32], [1.09, 0.76, 1.96], [3.6, 1.86, 27.32], [2.4, 4.92, 28.02], [4.74, 3.61, 1.32], [5.85, 0.76, 1.96], [8.36, 1.86, 27.32], [7.16, 4.92, 28.02], [0.09, 6.03, 0.62], [2.33, 2.71, 0.8], [2.41, 7.12, 0.99], [1.09, 3.11, 26.73], [-0.12, 5.99, 26.88], [1.19, 0.91, 28.02], [4.85, 6.03, 0.62], [7.09, 2.71, 0.8], [7.17, 7.12, 0.99], [5.85, 3.11, 26.73], [4.64, 5.99, 26.88], [5.94, 0.91, 28.02], [2.36, 7.07, 3.68], [3.5, 4.19, 4.34], [1.14, 2.99, 6.08], [2.3, 0.11, 6.68], [3.52, 6.42, 8.43], [-0.08, 3.53, 9.04], [2.34, 2.26, 10.87], [2.3, 6.93, 11.39], [-0.14, 5.78, 13.09], [1.23, 2.72, 13.71], [3.68, 3.84, 15.58], [2.56, 6.65, 16.29], [1.24, 0.45, 17.88], [0.12, 3.31, 18.54], [2.47, 4.52, 20.3], [1.29, 7.44, 20.88], [0.05, 1.13, 22.63], [3.63, 4.04, 23.23], [1.25, 5.24, 24.97], [1.22, 0.69, 25.57], [7.12, 7.07, 3.68], [8.26, 4.19, 4.33], [5.89, 2.99, 6.08], [7.06, 0.1, 6.68], [8.27, 6.43, 8.42], [4.69, 3.54, 9.05], [7.09, 2.33, 10.82], [7.08, 6.96, 11.33], [4.64, 5.83, 13.12], [5.92, 2.84, 13.73], [8.46, 3.72, 15.5], [7.43, 6.68, 16.21], [6.01, 0.41, 17.84], [4.88, 3.31, 18.49], [7.22, 4.52, 20.27], [6.05, 7.43, 20.86], [4.81, 1.13, 22.62], [8.39, 4.04, 23.24], [6.01, 5.24, 24.96], [5.98, 0.69, 25.58], [2.34, 4.87, 2.14], [3.51, 1.91, 2.78], [0.02, 5.93, 3.02], [1.15, 3.09, 3.53], [1.1, 0.74, 4.51], [1.14, 5.36, 5.15], [3.54, 1.84, 5.3], [3.56, 6.47, 5.88], [3.49, 4.15, 6.88], [-0.11, 1.26, 7.45], [1.17, 5.26, 7.66], [2.33, 2.38, 8.27], [2.25, 0.07, 9.22], [2.27, 4.66, 9.85], [-0.03, 1.16, 9.95], [-0.02, 5.8, 10.56], [-0.08, 3.51, 11.61], [0.71, 0.72, 12.2], [2.41, 4.56, 12.42], [3.66, 1.84, 13.97], [2.08, 7.02, 13.86], [1.36, 4.87, 14.97], [0.09, 1.06, 15.23], [1.44, 2.69, 16.38], [0.16, 5.52, 16.98], [3.58, 1.56, 17.06], [2.5, 4.45, 17.78], [2.52, 6.78, 18.78], [2.53, 2.15, 19.31], [0.08, 5.66, 19.5], [0.05, 1.07, 20.08], [0.11, 3.38, 21.09], [3.69, 6.29, 21.66], [2.41, 2.28, 21.84], [1.23, 5.18, 22.43], [1.3, 7.5, 23.43], [1.28, 2.88, 24.05], [3.59, 6.41, 24.19], [3.57, 1.78, 24.76], [3.63, 4.05, 25.82], [2.41, 7.05, 26.36], [7.1, 4.87, 2.14], [8.27, 1.91, 2.78], [4.78, 5.93, 3.02], [5.91, 3.09, 3.53], [5.86, 0.74, 4.51], [5.9, 5.35, 5.15], [8.29, 1.84, 5.29], [8.31, 6.47, 5.87], [8.24, 4.16, 6.88], [4.65, 1.27, 7.48], [5.92, 5.27, 7.65], [7.09, 2.38, 8.25], [7.02, 0.07, 9.23], [7.03, 4.68, 9.83], [4.74, 1.18, 10.01], [4.73, 5.78, 10.58], [4.64, 3.51, 11.65], [5.82, 0.63, 12.22], [7.14, 4.6, 12.38], [8.26, 1.98, 13.17], [7.08, 6.84, 13.78], [5.83, 0.45, 15.01], [6.13, 4.91, 15.03], [6.1, 2.61, 16.29], [4.92, 5.62, 16.98], [8.27, 1.6, 17.14], [7.26, 4.4, 17.7], [7.27, 6.76, 18.72], [7.24, 2.13, 19.35], [4.84, 5.66, 19.49], [4.81, 1.05, 20.06], [4.86, 3.37, 21.07], [8.45, 6.29, 21.66], [7.16, 2.28, 21.86], [6.0, 5.18, 22.41], [6.06, 7.5, 23.42], [6.03, 2.88, 24.05], [8.35, 6.42, 24.19], [8.33, 1.79, 24.77], [8.38, 4.05, 25.82], [7.16, 7.05, 26.36], [2.51, 0.82, 12.79]]}, "notes_on_the_results": {"doubts": ["For C in place of Si, with one Si vacancy, at the boundary: in this narrow cell it can travel through its periodic image, by a closed row of displaced atoms or by leaving a part of itself behind, which is no lone defect's route. Such forms, and the hops whose proposed paths do so, were set aside. "]}, "run_times": ["search for forms and paths on the learned potential PET-MAD, 2 runs (143 atoms): 1,886 to 8,272 s each on 16 vCPUs (AMD EPYC).", "r²SCAN relaxations of forms, paths and saddles in the DFT code, 32 runs (143 atoms): 15 to 228 s each on one H100.", "force constants on the learned potential PET-MAD, from which DFT's optimiser starts, 22 runs (143 atoms): 36 to 310 s each on 8 vCPUs (AMD EPYC, Intel Xeon).", "search for forms and paths on the learned potential PET-MAD, 31 runs (95 to 143 atoms): 2 to 2,366 s each on 8 vCPUs (AMD EPYC, Intel Xeon).", "r²SCAN single point, with a search for lower electronic states, in the DFT code, 11 runs (143 to 144 atoms): 29 to 36 s each on one H100.", "PBEsol stresses of the perfect crystal, for its lattice, in the DFT code (6 atoms): 76 s on 16 vCPUs (AMD EPYC).", "PBEsol single point, with a search for lower electronic states, in the DFT code, 8 runs (143 to 144 atoms): 21 to 29 s each on one H100.", "RPBE stresses of the perfect crystal, for its lattice, in the DFT code (6 atoms): 59 s on 16 vCPUs (AMD EPYC).", "RPBE single point, with a search for lower electronic states, in the DFT code, 8 runs (143 to 144 atoms): 19 to 21 s each on one H100.", "r²SCAN relaxations of forms, paths and saddles in the DFT code, 15 runs (95 atoms): 144 to 626 s each on 8 vCPUs (AMD EPYC, AMD EPYC 9755, Intel Xeon, Intel Xeon 6975P-C).", "r²SCAN single point, with a search for lower electronic states, in the DFT code, 5 runs (95 to 96 atoms): 285 to 749 s each on 8 vCPUs (AMD EPYC, AMD EPYC 9755, Intel Xeon).", "PBEsol single point, with a search for lower electronic states, in the DFT code, 3 runs (95 to 96 atoms): 144 to 539 s each on 8 vCPUs (AMD EPYC, Intel Xeon).", "RPBE single point, with a search for lower electronic states, in the DFT code, 3 runs (95 to 96 atoms): 127 to 290 s each on 8 vCPUs (AMD EPYC, Intel Xeon)."]}